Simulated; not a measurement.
{"formula": "SbS2", "space_group": "C2/m", "property": "point defect", "of": {"defect": "Sb vacancy"}, "method": {"name": "HSE06 supercell at one k-point, with the atoms held where r²SCAN+rVV10 left them after a search in PBEsol, and corrected for its size", "program": "VASP 6.6.1, with our DFT code for the band gap and the permittivities, and pydefect 0.10.1 for the correction", "known_error": "This sort of defect wasn't checked systematically, but donors' levels deeper than 0.1 eV were 0.3 eV from measured ones on average, and anion vacancies' 0.5 eV; it binds localised holes less deeply than our study in r²SCAN, by up to 2 eV in the widest gaps."}, "notes": ["Charges from +3 to −1 were calculated, in a supercell of 48 atoms whose images lie 9.6 Å apart. There, at one mean-value k-point, away from Γ, VASP relaxed 16 defect structures with PBEsol, and then, with r²SCAN+rVV10, the best at each charge that the defect held. A relaxation stops, often at its first step in the second functional, once it is predicted to gain under 4 meV more in the first or 8 meV in the second, and that gain is counted. One that runs out of steps may have up to 50 meV left. The size correction (after Kumagai and Oba) uses a static permittivity of 11 to over 200 by axis.", "VASP then ran HSE06 on three of the defect's structures and on the perfect cell, with the atoms held. Those are the states that were stable in r²SCAN or might become so, and the hybrid hasn't tested any other charge. The valence-band top is the perfect cell's highest level, moved by r²SCAN's step from its k-point to the true top, and the gap of 1.3 eV is HSE06's by our DFT code. These values leave out spin–orbit coupling, which hardly changes the ground state's gap.", "The remaining notes are on the crystal's structure and ground state.", "Without spin–orbit coupling, a narrow gap in r²SCAN+rVV10 of a compound of Sb, Te, Hg or Tl can be too wide as well as too narrow."], "caution": "Some of these results are doubtful; see the notes after them.", "values": {"host_band_gap_eV": 1.35, "stable_charges": [0, -1], "further_charges_may_be_stable": true, "transition_levels": [{"charges": "0/-1", "above_valence_band_eV": null, "below_conduction_band_eV": null}]}, "structure": {"cell": {"a": 13.69, "b": 3.926, "c": 5.507, "beta": 109.3}, "sites": [["Sb", "4i", 0.1413, 0, 0.2554], ["S", "4i", 0.2185, 0, 0.7258], ["S", "4i", 0.4944, 0, 0.6824]], "relaxed_in": "r²SCAN+rVV10", "starting_structure": "a calculated one from the Alexandria database"}, "ground_state": {"method": "r²SCAN+rVV10", "program": "our DFT code", "energy_above_hull_meV_per_atom": 27, "magnetic_order": "none"}, "notes_on_the_results": {"notes": ["A carrier is widely spread in the hybrid. In so small a cell its exchange with itself and the size correction then make its level too deep, so that isn't settled. In our tests such acceptors came out 0.15 to 0.35 eV deeper than measured.", "As the Fermi level rises through the gap, the defect's charge goes from 0 to −1. (0/−1) isn't settled, and came out 0.18 eV above the valence-band top and 1.16 eV below the conduction-band bottom. No positive state was found to be stable in the gap (but no starting structure put a second hole into the first one's distortion).", "Counting from the valence-band top, the study from r²SCAN+rVV10's energies, in the same gap, has (0/−1) at 0.16 eV. That study's energy at a charge of 0 isn't plain r²SCAN's, whose self-interaction tends to spread a carrier. The trapped hole's energy is taken from its orbital, as calculated in the same structure without that carrier.", "At a charge of 0, with one unpaired electron and 68% of the atoms' spin on two S, its 5 nearest S (at first 2.45 to 2.80 Å away) move by up to 0.1 Å outwards and 0.7 Å inwards, and two S have formed a bond of 2.09 Å. At a charge of −1, its 5 nearest S (at first 2.45 to 2.80 Å away) move by up to 0.1 Å outwards and 0.7 Å inwards, and two S have formed a bond of 2.08 Å.", "At a charge of 0 a carrier has a wide orbital, which in so small a cell gains up to 0.12 eV too much by exchange with itself, so it may be bound that much less.", "At a charge of +2, r²SCAN+rVV10's own state would be stable. It is left out, since this method can't put a further hole's energy on the same footing as the trapped first one's, so the defect may well turn positive.", "The remaining notes are on the crystal's structure and ground state.", "Another structure of this formula, one built by analogy with a form of BiS₂, in space group C2/m too but with its atoms arranged differently, lies 20 meV per atom below the crystal."]}, "run_times": {"this_property": ["Our DFT code, r²SCAN single point, 2 runs (6 atoms): 7 s (64 k-points) and 15 s (315 k-points) on 4 vCPUs (AMD EPYC).", "Our DFT code, r²SCAN single point with band energies, 3 runs (6 atoms, 64 k-points): from 7 s (bands at 10 k-points) to 14 s (bands at 113 k-points) on 4 vCPUs (AMD EPYC), summing to 28 s.", "Our DFT code, HSE06 single point with band energies (6 atoms, 135 k-points, bands at 8 k-points): 99 s on 16 vCPUs (AMD EPYC).", "Our DFT code, r²SCAN single point with band energies (6 atoms, 144 k-points, bands at 4 k-points): 9 s on 4 vCPUs (AMD EPYC).", "Our DFT code, r²SCAN DFPT Γ-point phonons, permittivity and Born charges with their ground state (6 atoms, 200 k-points, 968-point k-mesh for the density and further k-points of its own for the field's response): 69 s on 16 vCPUs (AMD EPYC).", "Our DFT code, r²SCAN DFPT Γ-point phonons with their ground state (6 atoms, 648 k-points): 31 s on 16 vCPUs (AMD EPYC).", "pydefect, finite-size charge corrections, 28 runs: 2 to 4 s each on 4 vCPUs (AMD EPYC), summing to 78 s.", "Its runs, timed or not, include those on the perfect crystal, and the semilocal search for the defect's structures."]}}